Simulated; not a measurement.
{"material": "amorphous Ge₅Te₆₂Se₃₃", "nominal_atomic_percent": {"Ge": 5.0, "Se": 33.0, "Te": 62.0}, "how_its_cells_were_made": "A learned potential (a NEP) cooled 6 melts of about 100 atoms (starting temperature 1200 K) at 0.7 K/ps, under 0.3 GPa, and another, PET-MAD, annealed them. VASP, in r²SCAN+rVV10 without spin, then relaxed each glass's atoms and volume at 0 K. The melts were cooled under a load, which was chosen to bring six trial glasses near their measured densities. So fast a quench leaves more disorder than a real glass has, and the composition may really crystallise or unmix.", "cell": "Number 3 of 6. One cell's values scatter about the glass's.", "atoms_in_the_cell": {"Ge": 5, "Se": 33, "Te": 62}, "structure": {"method": "A learned potential's quench, last relaxed in r²SCAN+rVV10 by our DFT code.", "cubic_cell_side_angstrom": 15.026, "positions_angstrom": {"Ge": [[1.86, 9.03, 13.46], [1.18, 10.27, 10.13], [4.35, 8.14, 0.01], [14.1, 12.99, 9.9], [11.65, 12.26, 7.18]], "Se": [[8.62, 6.12, 1.6], [8.97, 8.08, 5.97], [0.92, 13.28, 8.37], [14.38, 6.63, 8.01], [3.96, 14.91, 7.08], [12.33, 9.16, 4.7], [12.02, 13.71, 9.06], [9.48, 3.7, 3.97], [3.6, 3.33, 14.26], [14.08, 4.13, 11.03], [4.3, 12.35, 1.34], [0.31, 8.08, 2.56], [2.35, 12.09, 11.05], [4.84, 6.31, 8.52], [13.89, 10.65, 10.2], [10.3, 0.83, 1.33], [8.36, 1.42, 9.93], [12.46, 12.69, 0.06], [5.32, 8.87, 6.3], [10.28, 10.34, 9.93], [2.32, 6.99, 14.62], [2.98, 6.8, 5.6], [13.47, 11.97, 5.64], [9.82, 13.41, 6.27], [6.23, 7.29, 13.88], [3.94, 10.15, 13.82], [11.68, 7.14, 2.3], [14.66, 14.12, 11.91], [11.23, 9.97, 7.77], [5.02, 7.87, 2.3], [7.39, 1.63, 13.76], [1.52, 8.2, 11.24], [7.81, 13.28, 8.77]], "Te": [[3.06, 1.53, 12.32], [7.53, 5.24, 11.19], [12.37, 0.21, 12.41], [9.56, 1.63, 5.4], [11.26, 6.51, 8.47], [4.2, 1.9, 1.24], [14.42, 7.68, 4.93], [4.34, 14.44, 13.4], [7.61, 11.89, 4.58], [2.05, 4.77, 4.46], [14.12, 0.24, 2.07], [9.9, 2.49, 13.57], [6.34, 0.36, 6.38], [12.52, 10.94, 2.17], [4.57, 5.35, 2.14], [11.2, 5.46, 0.36], [5.0, 10.78, 4.56], [7.5, 10.16, 0.61], [4.9, 13.94, 3.28], [12.36, 2.38, 1.5], [0.99, 1.69, 0.6], [4.43, 11.45, 9.35], [5.87, 2.82, 5.1], [13.24, 2.69, 5.16], [13.13, 8.98, 13.37], [6.1, 2.64, 9.69], [9.38, 9.77, 4.08], [14.65, 14.15, 6.33], [2.37, 13.77, 4.73], [7.07, 10.99, 7.85], [2.56, 3.79, 8.85], [9.23, 7.36, 12.18], [11.84, 4.94, 4.56], [2.3, 13.43, 0.17], [5.99, 13.48, 10.63], [10.39, 14.59, 3.61], [11.0, 11.62, 13.29], [0.77, 12.35, 2.77], [8.39, 12.53, 1.78], [3.16, 2.5, 5.82], [6.85, 4.99, 0.28], [2.0, 9.91, 7.65], [0.14, 4.18, 1.57], [10.01, 3.23, 10.75], [14.0, 5.68, 14.6], [6.97, 11.57, 13.16], [7.07, 2.02, 1.24], [10.08, 4.12, 7.79], [13.22, 2.79, 7.93], [11.65, 6.25, 11.19], [13.23, 2.75, 13.2], [11.2, 9.09, 0.58], [8.04, 9.13, 9.88], [0.72, 1.76, 8.45], [1.79, 7.08, 8.04], [5.13, 6.75, 11.13], [0.03, 10.7, 14.25], [2.08, 9.86, 2.81], [6.8, 6.99, 5.27], [1.53, 4.57, 11.42], [8.89, 13.46, 13.69], [6.93, 4.78, 7.91]]}}, "density": {"method": "The volume that VASP's r²SCAN+rVV10 gave after the learned potential's quench.", "known_error": "It was about 4% under the measured density in 32 chalcogenide glasses and films.", "g_per_cm3": 5.33}, "thermal_conductivity": {"method": "Calculated by the harmonic theory of Allen and Feldman, in r²SCAN+rVV10 without spin, by our plane-wave PAW DFT code. That relaxed the cell's atoms again at its volume, to 0.003 eV/Å, and found its force constants by perturbation theory, at 300 eV and Γ. They were interpolated to 4×4×4 wavevectors. The long-ranged forces of the Born charges are left out in this cell, where the filled and empty levels at that k-point, which may be a defect's, lie within 0.5 eV, and the levels there are smeared by 0.05 eV. A mode's diffusivity sums its couplings to the others by the heat flux, and we gave that sum's delta function a Gaussian's standard deviation of 0.28 meV, which is four spacings of the lower half of the modes. The modes have Bose–Einstein statistics, and the structure is frozen at every temperature. Anharmonicity, the long free paths of sound waves, any electrons' heat and a film's interfaces are left out.", "known_error": "It usually reads low, and it failed its check on changes. For about 35 chalcogenide glasses and films at room temperature, it gave a median of about 0.75 of the measured value, and 0.6 to 1.15 for eight in ten. Most bulk selenides read about 0.7, as did Ge₂Sb₂Te₅, the best-measured film, while one laboratory's films and two Te-rich glasses mostly read high. It followed the changes among bulk Ge–Ga–Se glasses, but among like tellurides it did worse than assuming none. Other temperatures are unchecked, and many such glasses soften or crystallise below 600 K.", "at_300_k_w_per_m_k": 0.132, "along_x_y_and_z_at_300_k_w_per_m_k": [0.146, 0.124, 0.127], "by_temperature_w_per_m_k": {"100 K": 0.125, "150 K": 0.129, "200 K": 0.131, "250 K": 0.132, "300 K": 0.132, "400 K": 0.132, "500 K": 0.133, "600 K": 0.133}}, "run_times": ["r²SCAN+rVV10 relaxation, perturbation theory and Allen–Feldman sums in our DFT code (100 atoms): 3,020 s on 16 vCPUs (AMD EPYC)."]}